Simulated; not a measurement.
{"formula": "Bi6SeO12", "space_group": "R-3", "property": "Seebeck coefficient against doping and temperature", "of": {"carriers": "holes"}, "method": {"name": "Boltzmann equation at a constant relaxation time, on HSE06's bands with spin–orbit coupling, as our own script fitted them to its levels and r²SCAN's", "program": "The DFT code and BoltzTraP2 26.3.1", "known_error": "In our only tests with gaps over 1 eV in r²SCAN, on three oxides and TiCoSb, whose gaps reach 2.2 eV, it fell short of all 14 measured coefficients, typically by a third."}, "notes": ["BoltzTraP2 interpolated the bands from 216 k-points that symmetry leaves distinct, and misses further points near the edges by about 2 meV.", "Each mass is that of one parabolic band with as many holes and the same conductivity or Seebeck coefficient.", "The values without an axis are for grains of all orientations side by side.", "While one sign of carrier conducts, the coefficient depends on how the relaxation time changes with energy, and not on its length. The second set of values has scattering in proportion to the density of states, which in doped crystals missed measurements by more, nearly always falling short, and sometimes had the wrong sign.", "The highest power factor is sought among the dopings of 10¹⁷ to 10²¹ per cm³ that give the coefficient the carriers' own sign, and leave the Fermi level within 0.5 eV of the gap.", "Doping only moves the Fermi level in the static crystal's bands, which is crude at 10²¹ per cm³. Phonon drag and polarons are left out, and whether the crystal can be so doped or so heated isn't calculated.", "The remaining notes are on the crystal's structure and ground state.", "With spin–orbit coupling a gap in r²SCAN is usually too narrow, so it needn't be nearer the real one than the gap without."], "structure": {"cell": {"a": 10.412, "c": 9.186}, "sites": [["Bi", "18f", 0.0471, 0.2372, 0.6597], ["Se", "3a", 0, 0, 0], ["O", "18f", 0.0363, 0.161, 0.8894], ["O", "18f", 0.0399, 0.203, 0.3922]], "relaxed_in": "r²SCAN", "starting_structure": "a calculated one from the Alexandria database"}, "values": {"net_doping_per_cm3": [1e+18, 1e+19, 1e+20, 1e+21], "seebeck_coefficient_microvolt_per_K": {"300 K": [636, 438, 247, 94], "600 K": [729, 531, 334, 148], "900 K": [772, 574, 376, 182]}, "seebeck_coefficient_with_scattering_by_density_of_states_microvolt_per_K": {"300 K": [566, 369, 184, 40], "600 K": [661, 463, 268, 90], "900 K": [715, 517, 319, 132]}, "seebeck_coefficient_by_axis_microvolt_per_K": {"a": {"300 K": [632, 434, 244, 91], "600 K": [726, 528, 332, 148], "900 K": [772, 574, 376, 184]}, "c": {"300 K": [643, 446, 254, 99], "600 K": [733, 535, 338, 149], "900 K": [772, 573, 375, 180]}}, "conductivity_over_relaxation_time_1e18_per_ohm_m_s": {"300 K": [0.019, 0.19, 1.8, 17], "600 K": [0.016, 0.16, 1.5, 14], "900 K": [0.012, 0.12, 1.2, 11]}, "conductivity_over_relaxation_time_by_axis_1e18_per_ohm_m_s": {"a": {"300 K": [0.018, 0.18, 1.8, 16], "600 K": [0.015, 0.15, 1.5, 13], "900 K": [0.012, 0.12, 1.2, 10]}, "c": {"300 K": [0.019, 0.19, 1.9, 19], "600 K": [0.017, 0.17, 1.7, 16], "900 K": [0.014, 0.14, 1.4, 12]}}, "fermi_level_below_the_valence_band_top_eV": {"300 K": [-0.12, -0.06, 0.0, 0.11], "600 K": [-0.31, -0.19, -0.07, 0.08], "900 K": [-0.53, -0.35, -0.17, 0.03]}, "conductivity_mass_in_electron_masses": {"300 K": [1.5, 1.5, 1.5, 1.7], "600 K": [1.8, 1.8, 1.8, 2.1], "900 K": [2.3, 2.3, 2.3, 2.6]}, "seebeck_mass_in_electron_masses": {"300 K": [3.0, 3.0, 3.1, 3.4], "600 K": [3.1, 3.1, 3.1, 3.0], "900 K": [2.9, 2.9, 2.9, 2.7]}, "highest_power_factor_over_relaxation_time_1e10_W_per_m_K2_s": {"300 K": 16, "600 K": 31, "900 K": 37}, "doping_at_that_power_factor_per_cm3": {"300 K": 6e+20, "600 K": 7e+20, "900 K": 1e+21}, "seebeck_coefficient_at_that_power_factor_microvolt_per_K": {"300 K": 124, "600 K": 172, "900 K": 185}, "gap_of_these_bands_eV": 2.87}, "ground_state": {"method": "r²SCAN", "program": "dft", "energy_above_hull_meV_per_atom": 103, "magnetic_order": "none"}, "notes_on_the_results": {"notes": ["The bands are r²SCAN's, corrected by a fit to HSE06's own levels at 48 k-points. Near the edges the fit misses a point that is left out of it by about 8 meV, on average.", "The bands have a gap of 2.87 eV, against a gap of 2.16 eV in r²SCAN with spin–orbit coupling.", "Within 0.3 eV of their top, the valence bands have maxima at a point near k = (0, 0, 0.85) (2 valleys), at a point near k = (0, 0, 0.95) (2 valleys, 0.11 eV lower) and at a point near k = (0.47, −0.38, 0.05) (6 valleys, 0.26 eV lower). Here k is in the reciprocal axes of the conventional cell. Valleys with a barrier of under 15 meV between them count as one.", "The remaining notes are on the crystal's structure and ground state.", "Without spin–orbit coupling, a wide gap in r²SCAN of an oxide of Bi is typically within about 10% of the measured edge of absorption."]}, "run_times": {"this_property": ["r²SCAN+SOC single point with band energies, 6 runs (19 atoms, 54 k-points): from 15 s (bands at 6 k-points) to 51 s (bands at 77 k-points) on 16 vCPUs (AMD EPYC), summing to 3.4 min.", "Gaussian-process model of a hybrid's correction to the bands, 4 runs: 2 to 3 s each on 4 vCPUs, summing to 9 s.", "HSE06+SOC single point with band energies, 7 runs (19 atoms, 3×3×3 k-mesh, bands at 6 k-points, light settings): 84 s to 1.9 min each on 32 vCPUs (AMD EPYC), summing to 11 min.", "BoltzTraP2, band interpolation and Boltzmann transport (19 atoms, 13 bands, 216 irreducible k-points): 7 s on 4 vCPUs (AMD EPYC).", "BoltzTraP2, band interpolation and search for valleys (19 atoms, 13 bands, 216 irreducible k-points): 4 s on 4 vCPUs (AMD EPYC).", "Together these used 6.9 vCPU-hours."]}}